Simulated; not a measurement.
{"formula": "MgMo2O2(PO4)2", "space_group": "P-1", "property": "lattice thermal conductivity", "of": {"temperature_K": 600}, "method": {"name": "the phonons' Boltzmann equation with three-phonon, four-phonon and isotope scattering but none by spins, and wave-like tunnelling between branches, on forces from r²SCAN+U", "program": "The DFT code, phono3py 4.13 and FourPhonon 1.3, with our own scripts for the force constants", "known_error": "In our test of r²SCAN near 300 K on 7 crystals with such strongly damped phonons, it was typically a factor of 1.4 from the measured value, and mostly too low. None of those was a metal or a magnet, or held hydrogen."}, "notes": ["The crystal is taken as perfectly ordered, and any mixing of its elements on one kind of site, as in a solid solution, would usually lower the conductivity, and greatly if their masses differ widely.", "The conductivity is a mean over directions, for the perfect lattice as it is at 0 K, whether or not that survives to this temperature.", "The force constants were fitted to the forces in 70 randomly displaced supercells, with Born charges found by perturbation theory with PBEsol+U, on the crystal as relaxed in that, with a U of 4.38 eV on Mo.", "The forces are those of the antiferromagnetic state that was calculated, at 0 K. Heat that the spins carry is left out, and so is their scattering of phonons. That scattering would lower the lattice's part, above all where the spins are disordered. In our test at 300 K, MnF₂, MnO and MnTe, and NiO and Fe₂O₃ with a U, came out at 0.7 to 1.4 times their measured conductivities, but Cr₂O₃ at 3.4 times.", "The strongest bonds set the cubic forces' share, which says little of a loosely held atom.", "The carriers' medians are weighted by the heat that each mode carries, and that of the free path needn't be the product of the other two. These medians follow whichever modes still carry the heat, so more scattering can raise them.", "Branches are counted from the lowest at each wavevector.", "The phonons' mesh has 567 wavevectors, and a listed mode's share of the heat is that of all its equivalent wavevectors together. The modes nearest Γ also stand for the longer waves that the mesh misses, so their shares, and those of the lowest frequencies, depend on the mesh. The four-phonon rates are sampled at random, so the lifetime and share of a mode that is scattered mostly that way can be far off.", "Tunnelling between branches is in the conductivity, and is left out of the shares of the heat and of the medians.", "An element's sites are numbered in the order in which the structure lists them.", "The heat capacity and the diffusivity too are the vibrations' alone.", "Wavevectors q are in the reciprocal axes of the conventional cell.", "The remaining notes are on the crystal's structure and ground state.", "The gap in r²SCAN+U may be too narrow, but a U on Mo or W can also open a gap in a crystal that is really a metal.", "r²SCAN+U can choose the wrong magnetic order, or give one to a crystal that really has none."], "caution": "Some of these results are doubtful; see the notes after them.", "values": {"conductivity_W_per_m_K": 3.1, "conductivity_by_axis_W_per_m_K": {"a": 2.6, "b": 4.1, "c": 2.7}, "isotopically_pure_conductivity_W_per_m_K": 3.1, "conductivity_in_100_nm_grains_W_per_m_K": 2.8, "conductivity_by_axis_within_one_100_nm_grain_W_per_m_K": {"a": 2.2, "b": 3.7, "c": 2.4}, "frequency_below_which_heat_is_carried_in_100_nm_grains_cm-1": {"50%": 101, "90%": 344}, "percent_of_heat_by_the_lowest_three_branches_in_100_nm_grains": 60, "lattice_thermal_diffusivity_mm2_per_s": 1.0, "isochoric_heat_capacity_MJ_per_m3_K": 3.02, "heat_carriers": {"median_free_path_nm": 6.7, "median_speed_km_per_s": 3.4, "median_lifetime_ps": 2.0, "percent_of_heat_capacity_that_carries_half_the_heat": 1.5}, "frequency_below_which_heat_is_carried_cm-1": {"50%": 89, "90%": 309}, "percent_of_heat_by_frequency_cm-1": {"0 to 100": 56, "100 to 200": 28, "200 to 300": 6, "300 to 400": 3, "400 to 500": 1, "500 to 600": 1, "600 to 700": 2, "over 700": 4}, "percent_of_heat_by_branch": {"1": 27, "2": 26, "3": 13, "4": 4, "5": 4, "6": 3, "7 to 45": 24}, "modes_that_carry_the_most_heat": [{"branch": 2, "at": "q = (0, 1/9, −1/9)", "equivalent_wavevectors": 2, "frequency_cm-1": 34, "speed_km_per_s": 4.8, "lifetime_ps": 17, "percent_of_heat": 2.3}, {"branch": 1, "at": "q = (−1/9, 1/9, 2/63)", "equivalent_wavevectors": 2, "frequency_cm-1": 43, "speed_km_per_s": 4.1, "lifetime_ps": 20, "percent_of_heat": 1.8}, {"branch": 1, "at": "q = (0, 0, 1/7)", "equivalent_wavevectors": 2, "frequency_cm-1": 32, "speed_km_per_s": 4.8, "lifetime_ps": 13, "percent_of_heat": 1.7}, {"branch": 1, "at": "q = (1/9, 1/9, −1/9)", "equivalent_wavevectors": 2, "frequency_cm-1": 40, "speed_km_per_s": 4.0, "lifetime_ps": 18, "percent_of_heat": 1.6}, {"branch": 2, "at": "q = (0, 0, 1/7)", "equivalent_wavevectors": 2, "frequency_cm-1": 36, "speed_km_per_s": 5.0, "lifetime_ps": 11, "percent_of_heat": 1.5}, {"branch": 3, "at": "q = (1/9, 0, 0)", "equivalent_wavevectors": 2, "frequency_cm-1": 52, "speed_km_per_s": 6.4, "lifetime_ps": 6.1, "percent_of_heat": 1.5}, {"branch": 2, "at": "q = (1/9, 0, −1/7)", "equivalent_wavevectors": 2, "frequency_cm-1": 34, "speed_km_per_s": 4.2, "lifetime_ps": 14, "percent_of_heat": 1.5}, {"branch": 2, "at": "q = (0, 1/9, 2/63)", "equivalent_wavevectors": 2, "frequency_cm-1": 40, "speed_km_per_s": 4.8, "lifetime_ps": 11, "percent_of_heat": 1.5}], "heat_capacity_weighted_anharmonic_linewidth_percent_of_frequency": 4.1, "cubic_forces_at_classical_thermal_displacements_percent_of_harmonic": 19, "four_phonon_percent_of_heat_carrying_phonons_scattering": 24, "tunnelling_percent_of_conductivity": 20}, "structure": {"cell": {"a": 5.152, "b": 5.559, "c": 7.349, "alpha": 113.13, "beta": 110.57, "gamma": 88.77}, "sites": [["Mg", "1a", 0, 0, 0], ["Mo", "1b", 0, 0, 0.5], ["Mo", "1c", 0, 0.5, 0], ["P", "2i", 0.3665, 0.6088, 0.736], ["O", "2i", 0.052, 0.8734, 0.2431], ["O", "2i", 0.2372, 0.7087, 0.9104], ["O", "2i", 0.3089, 0.3078, 0.6261], ["O", "2i", 0.2585, 0.7485, 0.5882], ["O", "2i", 0.3128, 0.3165, 0.1563]], "relaxed_in": "r²SCAN+U (U = 2.7 eV on Mo)", "starting_structure": "a calculated one from the Materials Project"}, "ground_state": {"method": "r²SCAN+U", "program": "dft", "energy_above_hull_meV_per_atom": 36, "magnetic_order": "antiferromagnetic"}, "notes_on_the_results": {"notes": ["The conductivity would be 32% higher without four-phonon scattering, and 1% lower in the relaxation-time approximation.", "Our own correction for the longest sound waves, which phono3py's mesh samples poorly, gives 9% of the conductivity.", "The grains' walls are taken to scatter every phonon. The conductivity in grains includes 0.62 W/(m K) of tunnelling, which was calculated again with the walls' scattering added to the modes' widths. The values by axis within one grain include tunnelling.", "Tunnelling isn't calculated again for the mean values without four-phonon scattering and with one isotope of each element, but is held at 0.62 W/(m K).", "By the fitted force constants, the lowest optical mode at Γ is 115 cm⁻¹, moving the atoms mostly along b, with 54% of its kinetic energy on Mo (35% on Mo1 and 19% on Mo2) and 38% on O (19% on O1); and the lowest mode of the waves that double the cell, at q = (1/2, 0, 0), is 62 cm⁻¹, with 58% of its kinetic energy on Mo (35% on Mo1 and 24% on Mo2) and 32% on O. A mode can be low because its atoms are heavy, so these shares needn't show which atom is held most loosely.", "At 600 K its phonons are strongly damped. Heat then also shifts their frequencies, which is left out, and can change the value by a third or more.", "A separate calculation of its harmonic spectrum, by frozen waves, found no imaginary mode at its own wavevectors.", "The remaining notes are on the crystal's structure and ground state.", "The crystal's relaxation moved far from the starting structure."]}, "run_times": {"this_property": ["Drawing of randomly displaced supercells: 3 s on 4 vCPUs (AMD EPYC).", "r²SCAN+U single point, 74 runs (spin-polarised): from 43 s (90 atoms, 2×2×2 k-mesh) to 5.6 min (150 atoms, 12 k-points) on 16 vCPUs (Intel Xeon), summing to 3.1 h.", "PBEsol+U single point, 3 runs (30 atoms, spin-polarised): from 13 s (36 k-points) to 60 s (120 k-points) on 16 vCPUs (Intel Xeon), summing to 87 s.", "PBEsol+U search for the lowest filling of the orbitals (30 atoms, 8 k-points, spin-polarised, light settings): 1.9 min on 4 vCPUs (Intel Xeon).", "PBEsol+U relaxation (30 atoms, 36 k-points, spin-polarised, 8 steps): 68 s on 16 vCPUs (Intel Xeon).", "PBEsol+U single point with band energies, 3 runs (30 atoms, 120 k-points, spin-polarised): from 37 s (bands at 15 k-points) to 72 s (bands at 125 k-points) on 16 vCPUs (Intel Xeon), summing to 2.5 min.", "PBEsol+U DFPT permittivity and Born charges with their ground state (30 atoms, 48 k-points, further k-points of its own for the field's response, spin-polarised): 2.4 min on 16 vCPUs (Intel Xeon).", "phono3py and FourPhonon, phonon Boltzmann transport with three-phonon scattering and randomly sampled four-phonon processes, after a fit of force constants to given forces (15 atoms, 567 three-phonon q-points): 12 min on 16 vCPUs (AMD EPYC).", "Together these used 55 vCPU-hours."]}}